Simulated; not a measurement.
{"formula": "TlNb(AsO4)2", "space_group": "P-3m1", "property": "effective masses", "method": {"name": "r²SCAN without spin–orbit coupling or phonons, as the bare bands' conductivity masses, averaged over each edge's carriers at 300 K", "program": "The DFT code and BoltzTraP2 26.3.1", "known_error": "We have no test on bands as narrow as its holes', whose masses depend strongly on the functional, and whose real carriers often hop as small polarons, while in our tests the electrons' masses of 12 semiconductors were 8% off HSE06's."}, "notes": ["A carrier's mass is the harmonic mean over directions.", "The distance to the next band is the least at one k-point, among the states within 0.1 eV of the edge.", "Values are capped at 50 mₑ. A heavier mass is only rough, and the interpolation's noise can make it far too light.", "The remaining notes are on the crystal's structure and ground state.", "In a wide-gap oxide of Ti, V, Nb, Ta, Mo or W, the gap in r²SCAN is typically 0 to 15% below the measured edge of absorption, by our tests."], "values": {"electron_mass_mₑ": 1.1, "electron_masses_by_direction_mₑ": {"in the ab plane": 0.75, "along c": "over 50"}, "electron_density_of_states_mass_mₑ": 2.1, "effective_density_of_conduction_states_at_300_K_per_cm3": 7.6e+19, "conduction_bottom_at": "A", "distance_to_the_next_conduction_band_eV": 0.28, "hole_mass_mₑ": 6.2, "hole_masses_by_direction_mₑ": {"in the ab plane": 6.1, "along c": 6.4}, "hole_density_of_states_mass_mₑ": 9.8, "effective_density_of_valence_states_at_300_K_per_cm3": 7.7e+20, "valence_top_at": "L", "distance_to_the_next_valence_band_eV": 0.14}, "structure": {"cell": {"a": 5.431, "c": 7.982}, "sites": [["Tl", "1a", 0, 0, 0], ["Nb", "1b", 0, 0, 0.5], ["As", "2d", "1/3", "2/3", 0.2698], ["O", "2d", "1/3", "2/3", 0.0663], ["O", "6i", 0.1675, 0.8325, 0.3547]], "relaxed_in": "r²SCAN", "starting_structure": "a calculated one from the Alexandria database"}, "ground_state": {"method": "r²SCAN", "program": "dft", "energy_above_hull_meV_per_atom": 38, "magnetic_order": "none"}, "notes_on_the_results": {"notes": ["Electrons, whose edge lies at A: 0.75 mₑ in the ab plane and 120 along c, with a harmonic mean of 1.12. Their density-of-states mass, with all bands and valleys, is 2.09 mₑ. At the edge's own wavevector, the next band lies 0.37 eV higher. Among the states within 0.1 eV of the edge, that vertical distance falls to about 0.28 eV."]}, "run_times": {"this_property": ["r²SCAN single point with band energies (12 atoms, 75 k-points, bands at 38 k-points): 17 s on 4 vCPUs (Intel Xeon).", "r²SCAN single point with band energies, 4 runs (12 atoms, 75 k-points): from 12 s (bands at 320 k-points) to 18 s (bands at 223 k-points) on 16 vCPUs (Intel Xeon), summing to 64 s.", "BoltzTraP2, band interpolation and Boltzmann transport (12 atoms, 6 bands, 355 irreducible k-points): 7 s on 4 vCPUs (Intel Xeon).", "Together these used 19 vCPU-minutes."]}}